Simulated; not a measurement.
{"formula": "Ti4Ge2CO", "space_group": "P-3m1", "property": "Bader charges", "method": {"name": "r²SCAN, with Bader's analysis of the density", "program": "our DFT code", "known_error": "In our tests on over 100 crystals, our DFT code's and VASP's mean charges of an element differed by 0.01 e in the median, and by about 0.3 e at most, in perchlorates, where our DFT code's match a calculation with all the electrons."}, "notes": ["Sites are numbered by element in the order of the structure's list, and are given only where an element's atoms differ by 0.05 e or more.", "A Bader charge is not an oxidation state: in a salt it's usually smaller, and in an alloy it also counts how the atoms share the space.", "Our own script averages the atoms' charges, and gives any maximum of the density on a bond between two like atoms of a non-metal or metalloid to those atoms.", "Electrons between the atoms, as in an electride, count as an atom's unless the density has a maximum there."], "values": {"mean_charges_e": {"Ti": 1.42, "Ge": -1.08, "C": -2.02, "O": -1.5}, "charges_of_unlike_sites_e": {"Ti1": 1.51, "Ti2": 1.33}, "mean_basin_volumes_Å3": {"Ti": 9.8, "Ge": 20.7, "C": 12.5, "O": 10.7}}, "structure": {"cell": {"a": 3.02, "c": 13.139}, "sites": [["Ti", "2d", "1/3", "2/3", 0.0892], ["Ti", "2d", "1/3", "2/3", 0.4031], ["Ge", "2d", "1/3", "2/3", 0.7517], ["C", "1a", 0, 0, 0], ["O", "1b", 0, 0, 0.5]], "relaxed_in": "r²SCAN", "starting_structure": "a calculated one from the Open Quantum Materials Database"}, "ground_state": {"method": "r²SCAN", "program": "our DFT code", "energy_above_hull_meV_per_atom": 135, "magnetic_order": "none"}, "run_times": {"this_property": ["Our DFT code, r²SCAN single point with Bader charges (8 atoms, 972 k-points): 19 s on 4 vCPUs (AMD EPYC)."]}}